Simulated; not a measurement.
{"formula": "NH4CsF2", "space_group": "Pnma", "property": "Bader charges", "method": {"name": "r²SCAN, with Bader's analysis of the density", "program": "our DFT code", "known_error": "In our tests on over 100 crystals, our DFT code's and VASP's mean charges of an element differed by 0.01 e in the median, and by about 0.3 e at most, in perchlorates, where our DFT code's match a calculation with all the electrons."}, "notes": ["A Bader charge is not an oxidation state: in a salt it's usually smaller, and in an alloy it also counts how the atoms share the space.", "Our own script averages the atoms' charges, and gives any maximum of the density on a bond between two like atoms of a non-metal or metalloid to those atoms.", "The remaining notes are on the crystal's structure and ground state.", "The gap in r²SCAN is typically 20 to 30% too narrow, by our tests."], "values": {"mean_charges_e": {"Cs": 0.91, "N": -1.3, "H": 0.52, "F": -0.85}, "mean_basin_volumes_Å3": {"Cs": 36.3, "N": 17.4, "H": 2.3, "F": 17.8}}, "structure": {"cell": {"a": 7.189, "b": 4.139, "c": 13.622}, "sites": [["Cs", "4c", 0.1084, 0.25, 0.1444], ["N", "4c", 0.3574, 0.25, 0.8934], ["H", "4c", 0.2658, 0.25, 0.8331], ["H", "4c", 0.4895, 0.25, 0.8639], ["H", "8d", 0.1698, 0.545, 0.4361], ["F", "4c", 0.1365, 0.25, 0.7398], ["F", "4c", 0.2593, 0.25, 0.4984]], "relaxed_in": "r²SCAN", "starting_structure": "a calculated one from the Materials Project"}, "ground_state": {"method": "r²SCAN", "program": "our DFT code", "energy_above_hull_meV_per_atom": 0, "magnetic_order": "none"}, "notes_on_the_results": {"notes": ["The basins leave out 3% of the cell, where the density is under 0.001 electrons per bohr³."]}, "run_times": {"this_property": ["Our DFT code, r²SCAN single point with Bader charges (32 atoms, 96 k-points): 9 s on 16 vCPUs (AMD EPYC)."]}}